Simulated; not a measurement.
{"formula": "CaAlSi", "space_group": "P-6m2", "property": "Bader charges", "method": {"name": "r²SCAN, with Bader's analysis of the density", "program": "our DFT code", "known_error": "In our tests on over 100 crystals, our DFT code's and VASP's mean charges of an element differed by 0.01 e in the median, and by about 0.3 e at most, in perchlorates, where our DFT code's match a calculation with all the electrons."}, "notes": ["A Bader charge is not an oxidation state: in a salt it's usually smaller, and in an alloy it also counts how the atoms share the space.", "Our own script averages the atoms' charges, and gives any maximum of the density on a bond between two like atoms of a non-metal or metalloid to those atoms.", "Electrons between the atoms, as in an electride, count as an atom's unless the density has a maximum there."], "structure": {"cell": {"a": 4.193, "c": 4.396}, "sites": [["Ca", "1a", 0, 0, 0], ["Al", "1d", "1/3", "2/3", 0.5], ["Si", "1f", "2/3", "1/3", 0.5]], "relaxed_in": "r²SCAN", "starting_structure": "a calculated one from the Materials Project"}, "values": {"mean_charges_e": {"Ca": 1.36, "Al": 1.22, "Si": -2.58}, "mean_basin_volumes_Å3": {"Ca": 14.8, "Al": 14.1, "Si": 38.0}}, "ground_state": {"method": "r²SCAN", "program": "our DFT code", "energy_above_hull_meV_per_atom": 0, "magnetic_order": "none"}, "run_times": {"this_property": ["Our DFT code, r²SCAN single point with Bader charges (3 atoms, 3,840 k-points): 18 s on 4 vCPUs (Intel Xeon)."]}}